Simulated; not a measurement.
{"formula": "CaMg3Si3O10", "space_group": "P-1", "property": "relaxed structure and formation energy", "method": {"name": "r²SCAN", "program": "dft", "known_error": "On oxides and halides in our tests, it missed measured formation enthalpies by 0.07 eV per atom and volumes by 1% on average. Its competing phases and elements may have used any of our builds. Put on one zero, their energies agreed within 0.13 meV per atom in nine of ten, but about one magnetic run in fifty ended in another state."}, "notes": ["A learned potential took the relaxation's first steps, and DFT finished it. No distortion of lower symmetry was looked for, except any that an order of spins or orbitals brings, so the crystal may be unstable against one.", "The hull is built from a list of measured and predicted phases of these elements, in the same method. Most of those were relaxed by a learned potential and then loosely by DFT, which in a few left the potential's cell as it was.", "A label such as Ca1 counts that element's sites, in the structure's order.", "The formation energy is relative to fcc Ca, hcp Mg, diamond Si and O₂ molecules.", "Our list of phases has no other structure of this formula, so none was compared.", "The gap in r²SCAN is typically 20 to 30% too narrow, by our tests."], "structure": {"cell": {"a": 8.826, "b": 9.719, "c": 10.284, "alpha": 64.37, "beta": 83.97, "gamma": 65.81}, "sites": [["Ca", "2i", 0.1167, 0.6317, 0.5723], ["Ca", "2i", 0.1315, 0.619, 0.0509], ["Mg", "1a", 0, 0, 0], ["Mg", "1h", 0.5, 0.5, 0.5], ["Mg", "2i", 0.2436, 0.7446, 0.2526], ["Mg", "2i", 0.3326, 0.8471, 0.4595], ["Mg", "2i", 0.347, 0.8339, 0.9499], ["Mg", "2i", 0.4343, 0.9311, 0.1586], ["Mg", "2i", 0.4362, 0.9423, 0.6548], ["Si", "2i", 0.0616, 0.9485, 0.6951], ["Si", "2i", 0.1594, 0.2268, 0.752], ["Si", "2i", 0.1693, 0.2298, 0.2444], ["Si", "2i", 0.2662, 0.3378, 0.4497], ["Si", "2i", 0.279, 0.3344, 0.939], ["Si", "2i", 0.4525, 0.5637, 0.7984], ["O", "2i", 0.0009, 0.2, 0.2987], ["O", "2i", 0.0103, 0.7788, 0.1782], ["O", "2i", 0.1021, 0.8758, 0.3763], ["O", "2i", 0.1169, 0.8749, 0.8671], ["O", "2i", 0.1259, 0.3211, 0.5722], ["O", "2i", 0.141, 0.341, 0.0645], ["O", "2i", 0.1604, 0.3661, 0.3049], ["O", "2i", 0.1792, 0.3684, 0.7951], ["O", "2i", 0.2128, 0.9577, 0.5933], ["O", "2i", 0.2289, 0.9449, 0.0747], ["O", "2i", 0.2761, 0.5082, 0.425], ["O", "2i", 0.3077, 0.5017, 0.9026], ["O", "2i", 0.3307, 0.0655, 0.7856], ["O", "2i", 0.3364, 0.0673, 0.2884], ["O", "2i", 0.3722, 0.6013, 0.1357], ["O", "2i", 0.3769, 0.6165, 0.6371], ["O", "2i", 0.43, 0.1684, 0.4833], ["O", "2i", 0.4366, 0.1635, 0.9916], ["O", "2i", 0.443, 0.7293, 0.339], ["O", "2i", 0.463, 0.7151, 0.819]], "relaxed_in": "r²SCAN", "before_relaxation": {"source": "a calculated one from the Materials Project", "space_group": "P-1", "cell": {"a": 8.931, "b": 9.833, "c": 10.387, "alpha": 64.38, "beta": 84.01, "gamma": 65.87}, "sites": [["Ca", "2i", 0.117, 0.6336, 0.5722], ["Ca", "2i", 0.1339, 0.6189, 0.0502], ["Mg", "1a", 0, 0, 0], ["Mg", "1h", 0.5, 0.5, 0.5], ["Mg", "2i", 0.2425, 0.7437, 0.253], ["Mg", "2i", 0.3319, 0.8473, 0.4597], ["Mg", "2i", 0.3471, 0.8334, 0.9496], ["Mg", "2i", 0.433, 0.9301, 0.1589], ["Mg", "2i", 0.4352, 0.9417, 0.6551], ["Si", "2i", 0.0612, 0.9477, 0.6956], ["Si", "2i", 0.16, 0.2264, 0.751], ["Si", "2i", 0.1707, 0.2296, 0.2432], ["Si", "2i", 0.2664, 0.3368, 0.4493], ["Si", "2i", 0.2796, 0.3335, 0.9377], ["Si", "2i", 0.452, 0.5636, 0.7981], ["O", "2i", 0.0028, 0.1999, 0.2981], ["O", "2i", 0.0093, 0.7776, 0.1783], ["O", "2i", 0.1009, 0.8763, 0.3762], ["O", "2i", 0.1159, 0.8743, 0.8676], ["O", "2i", 0.1261, 0.3183, 0.5712], ["O", "2i", 0.1417, 0.34, 0.0631], ["O", "2i", 0.1618, 0.3658, 0.3033], ["O", "2i", 0.1818, 0.3678, 0.7926], ["O", "2i", 0.2124, 0.9549, 0.5944], ["O", "2i", 0.2291, 0.9422, 0.0749], ["O", "2i", 0.2749, 0.5069, 0.4263], ["O", "2i", 0.3079, 0.5004, 0.9022], ["O", "2i", 0.3307, 0.0651, 0.7854], ["O", "2i", 0.3372, 0.0672, 0.2879], ["O", "2i", 0.3725, 0.5999, 0.1363], ["O", "2i", 0.377, 0.6157, 0.637], ["O", "2i", 0.43, 0.168, 0.4832], ["O", "2i", 0.4368, 0.163, 0.9914], ["O", "2i", 0.4402, 0.7296, 0.3398], ["O", "2i", 0.4606, 0.715, 0.8192]]}}, "values": {"formation_energy_eV_per_atom": -3.087, "energy_above_hull_meV_per_atom": 59, "cohesive_energy_eV_per_atom": 6.01, "band_gap_eV": 4.34, "gap_is_direct": false, "least_direct_gap_eV": 4.39, "density_g_per_cm3": 3.28, "volume_Å3_per_atom": 10.63, "magnetic_order": "none", "dimensions_of_bonding": 3, "is_polar": false, "nearest_neighbours_Å": {"Si–O": 1.57, "Mg–O": 1.96, "Ca–O": 2.29}, "neighbours": {"Ca1 and Ca2": "7 O at 2.29 to 2.65 Å [1 more O at 2.99 to 3.00 Å]", "Mg1, Mg2, Mg3, Mg4, Mg5 and Mg7": "6 O at 1.96 to 2.18 Å [MgO₆ octahedron, uneven bonds, angles 80 to 98°]", "Mg6": "6 O at 2.01 to 2.23 Å [MgO₆ octahedron, uneven bonds, angles 75 to 105°]", "Si1, Si2, Si3, Si4, Si5 and Si6": "4 O at 1.57 to 1.72 Å [SiO₄ tetrahedron, angles 100 to 124°]", "O1, O5, O8 and O12": "2 Si at 1.62 to 1.72 Å (127 to 131° apart) and 1 Ca at 2.37 to 2.51 Å", "O2, O3, O4, O11, O15 and O16": "1 Si at 1.60 to 1.64 Å, 2 Mg at 2.10 to 2.18 Å and 1 Ca at 2.29 to 2.39 Å", "O6 and O7": "2 Si at 1.66 to 1.70 Å (130° apart) and 2 Ca at 2.60 to 2.65 Å", "O9 and O20": "1 Si at 1.61 Å and 2 Mg at 2.05 to 2.07 Å", "O10 and O19": "4 Mg at 1.96 to 2.02 Å", "O13, O14, O17 and O18": "1 Si at 1.57 to 1.61 Å and 3 Mg at 2.07 to 2.23 Å"}, "shortest_distances_of_other_pairs_Å": {"Mg–Mg": 2.77, "Si–Si": 2.99, "Mg–Si": 3.1, "Ca–Mg": 3.17, "Ca–Si": 3.19}, "lowest_mixture_of_other_formulas": [{"formula": "CaMgSi2O6", "space_group": "C2/c", "share_of_atoms": 0.588, "formation_energy_eV_per_atom": -3.194, "structure_is_from": "the Materials Project"}, {"formula": "Mg2SiO4", "space_group": "Pnma", "share_of_atoms": 0.412, "formation_energy_eV_per_atom": -3.079, "structure_is_from": "the Materials Project"}], "energy_above_that_mixture_meV_per_atom": 59}, "notes_on_the_results": {"notes": ["Through its 7 O, Ca1 shares edges with 3 Mg and 2 Si, and corners with 1 Ca and 7 Si. Through its 7 O, Ca2 shares edges with 1 Ca, 3 Mg and 2 Si, and corners with 1 Ca and 7 Si. Through its 6 O, each Mg shares edges with 0 to 2 Ca and 4 to 6 Mg, and corners with 0 to 2 Mg (Mg–O–Mg 166 to 168°) and 4 to 6 Si. Through its 4 O, each Si shares edges with 0 to 2 Ca, and corners with 1 to 3 Ca, 3 to 6 Mg and 1 to 3 Si (Si–O–Si 127 to 131°).", "The relaxed crystal is itself among the listed phases, one from the Materials Project, and the Materials Project or the COD lists a sample in its space group.", "No moments survive from a start with parallel spins.", "The band gap is indirect, from the zone-boundary point k = (0.5, 0.5, 0) to Γ. The least direct gap lies at Γ. Here k is in the reciprocal axes of the conventional cell."]}, "run_times": {"relaxation_and_ground_state": ["The learned potential PET-MAD, first guess at the structure, which DFT may not use (68 atoms): 30 s on 4 vCPUs (AMD EPYC).", "r²SCAN single point, 2 runs (68 atoms): 31 s (18 k-points, spin-polarised) and 75 s (64 k-points) on 16 vCPUs (Intel Xeon).", "r²SCAN relaxation (68 atoms, 18 k-points, 5 steps): 31 s on 16 vCPUs (Intel Xeon).", "r²SCAN single point with band energies, 2 runs (68 atoms, 18 k-points): 35 s (bands at 29 k-points) and 77 s (bands at 68 k-points) on 16 vCPUs (Intel Xeon).", "Together these used 68 vCPU-minutes."]}}